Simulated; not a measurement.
{"formula": "Na2TlGaF6", "space_group": "R3", "property": "spin–orbit splittings at the band edges", "method": {"name": "r²SCAN with spin–orbit coupling", "program": "dft", "known_error": "In our tests on 11 semiconductors with no atom heavier than tellurium, r²SCAN's split-off energies were typically 5% under the measured ones (in Carrier and Wei, arXiv:cond-mat/0403409), while its gaps are usually too narrow, and its spin splittings have had only one test against measurement (Sakano et al., arXiv:1205.3005)."}, "notes": ["The bands, and so the gap, were made self-consistent with spin–orbit coupling, with no atom moved.", "Coordinates of k are in the reciprocal axes of the conventional cell.", "The remaining notes are on the crystal's structure and ground state.", "Without spin–orbit coupling, the gap in r²SCAN of a halide of Tl or Pb is typically about 10% too narrow.", "With spin–orbit coupling a gap in r²SCAN is usually too narrow, so it needn't be nearer the real one than the gap without."], "values": {"r²SCAN_gap_without_the_coupling_eV": 5.01, "r²SCAN_gap_with_the_coupling_eV": 4.82, "valence_top_at": "near k = (0.71, −0.46, 0.54)", "conduction_bottom_at": "near k = (0, 0.02, 1.48)", "valence_spin_splitting_meV": 5, "conduction_spin_splitting_meV": 11, "conduction_spin_splitting_coefficient_α_eV_Å": 0.21}, "structure": {"cell": {"a": 5.717, "c": 15.717}, "sites": [["Na", "3a", 0, 0, 0], ["Na", "3a", 0, 0, 0.4749], ["Tl", "3a", 0, 0, 0.2094], ["Ga", "3a", 0, 0, 0.6741], ["F", "9b", 0.046, 0.6017, 0.2635], ["F", "9b", 0.0643, 0.3726, 0.403]], "relaxed_in": "r²SCAN", "starting_structure": "a calculated one from the Alexandria database"}, "ground_state": {"method": "r²SCAN", "program": "dft", "energy_above_hull_meV_per_atom": 60, "magnetic_order": "none"}, "notes_on_the_results": {"notes": ["Without the coupling, neither edge is a threefold level that lies clear of the other bands, so no split-off energy is given.", "Spins at the valence edge: the band's two branches lie 4.7 meV apart. The edge is a valley away from the k-points at which time reversal makes them meet, so it has no linear coefficient.", "Spins at the conduction edge: the band's two branches lie 11 meV apart. The edge lies 0.028 Å⁻¹ from the zone-boundary point k = (0, 0, 1.5), where time reversal makes them meet, and 2.6 meV lower than the band there. Near that point they part by 2αk, with a linear coefficient α of 0.21 eV Å across [0 0 1] and next to nothing along it. The spins circle round the point at right angles to k, in Rashba's pattern. Their component along any one axis makes up at most 50% of their squared length, with each direction of k weighted by its splitting squared. Rashba's pattern makes up 100% of the spins' squared length, with the same weights."]}, "run_times": {"this_property": ["r²SCAN+SOC single point with band energies (10 atoms, 4×4×4 k-mesh, with a search for the band edges over many further k-points): 20 s on 16 vCPUs (Intel Xeon)."]}}